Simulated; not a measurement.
{"material": "amorphous SiO₂/largely crystalline HfO₂ with an oxide layer of 75% Li and 25% Y", "family": "dipole layers between amorphous silica and largely crystalline hafnia", "design": {"dopant": "Y", "codopant": "Li", "share": 75}, "added_cations_1e14_per_cm2": {"Li": 5.44, "Y": 1.81}, "method": "Learned potentials made this structure. NEP89 quenched the two films, and PET-MAD relaxed them, and then, with every mass set to 25 u, melted the middle of the stack at 5000 K, held it at 3200 K for 4.5 ps, cooled it to 1400 K in 9 ps and then to 100 K, and relaxed it. r²SCAN at 500 eV (PAW, Γ point, dipole correction) then relaxed it for up to 12 steps, towards 0.12 eV/Å. Atoms tagged 0 stayed where the potentials put them, and those tagged 2 moved as one body. The undoped stacks' and crystalline oxides' values were calculated beforehand in the DFT code, with the same PAW files. A threshold shift is the vacuum step of a blank, which is the same stack with a layer of HfO₂, less this stack's.", "check_against_measurements": "This method missed its check: for six elements, differences between mean shifts were 0.32 V off, where 0.25 was allowed and predicting no change gives 0.44. That supports a large change's direction, and not its size. The other quantities are unchecked. No measured shift was compared for Li. Measured with Y alone, in other stacks: −0.14 V for 0.1 nm of its oxide, and −0.22 V for 0.7 nm (Zheng et al., IEEE Transactions on Electron Devices, 2022).", "limits": "There is no silicon channel, gate metal or fixed charge, and the layer was put at the interface by hand. The potentials have no explicit long-range electrostatics. PET-MAD's energies favour large dipoles more than r²SCAN's do, so it probably exaggerates differences between layers. The slab's free faces can set its gap. The melt's height is fixed by an assumed volume for each oxide, which the added thickness mostly repeats.", "note": "This is one small glass. Its step scatters from glass to glass by 0.6 to 1.2 V, depending on the layer, so only the mean of many is a prediction. A state's shares are as the DFT code divides it among the atoms, and another division would give other shares.", "zero_of_the_shifts": "The blank only adds HfO₂ to HfO₂, which should shift nothing, yet its vacuum step lies 0.26 ± 0.05 V from that of the stack with no layer, for an unknown cause. So the zero of these shifts is unsure by about that much, and those from the blank were mostly more negative than the measured ones.", "threshold_shift_of_all_cells_V": {"mean": -0.751, "standard_error": 0.082, "cells": 127, "mean_from_the_stack_with_no_layer": -0.49}, "r2SCAN": {"vacuum_step_hafnia_less_silica_eV": -0.18, "slab_gap_eV": 4.352, "highest_filled_state_shares": {"Si": 0.01, "O": 0.95, "Hf": 0.03, "Y": 0.01, "Li": 0.0}, "lowest_empty_state_shares": {"Si": 0.03, "O": 0.48, "Hf": 0.47, "Y": 0.01, "Li": 0.01}, "threshold_shift_V": -0.782, "largest_force_left_eV_per_angstrom": 0.108, "dopants": {"Li": {"effective_coordination_number": 3.6, "oxygen_bond_angstrom": 1.963, "share_of_its_oxygens_on_Si": 0.81, "share_of_its_oxygens_on_Hf": 0.43}, "Y": {"effective_coordination_number": 4.94, "oxygen_bond_angstrom": 2.252, "share_of_its_oxygens_on_Si": 0.73, "share_of_its_oxygens_on_Hf": 0.36}}, "Si_O_Si_bridges": 40, "oxygens_on_one_Si": 17, "O_O_bonds": 0}, "structure_from_the_learned_potentials": {"cell_angstrom": [10.5, 10.5, 28.0], "elements": "Si O Si O O Si Si O Si O O O O Si O Si O O O O Si O Si O O Si Si Si O O O O Si O O Si O O O Si O O O Si O Si O O O O O O O Si Si O O O O O O O Si Si Si O Si O O Si O O Hf Hf Hf Hf Hf O O O Hf Hf O Hf Hf O O O O O O Hf O O O O O O Hf Hf O Hf O O O O O O Hf O O O Hf O Hf O Hf Hf O O O O O Hf O Hf O O O O O Hf Hf O Hf Hf O O O O O O O O O Y Li Li Y Li Li O Li O O O O Li", "tags": "11110010100100000000010111100001010100101010001010110011000111111111001122212222211122112112121211111212111212122212112122121212122112212111212211111111111111", "positions_angstrom": [[6.934, 4.753, 9.092], [3.546, 9.899, 17.407], [1.007, 1.075, 12.939], [1.243, 0.608, 14.468], [0.617, 8.298, 5.764], [5.634, 7.336, 8.445], [4.682, 4.154, 13.97], [6.863, 6.361, 8.894], [9.101, 10.341, 11.336], [8.092, 10.269, 7.84], [0.619, 5.64, 5.9], [4.799, 7.634, 9.771], [3.835, 1.949, 5.274], [0.667, 4.243, 6.73], [4.625, 6.351, 7.619], [8.202, 0.136, 6.246], [4.425, 3.103, 7.515], [7.179, 9.641, 5.434], [0.771, 4.534, 8.328], [8.822, 2.155, 8.474], [4.677, 1.736, 8.354], [5.613, 4.401, 9.933], [8.435, 2.931, 7.108], [1.952, 8.695, 10.027], [5.072, 5.75, 13.777], [2.725, 9.002, 11.499], [2.913, 0.828, 17.991], [1.352, 7.004, 6.36], [7.817, 1.752, 6.123], [5.42, 7.312, 5.272], [9.778, 3.491, 6.408], [10.004, 9.578, 10.157], [3.579, 0.453, 5.917], [10.226, 4.212, 11.513], [2.006, 3.444, 6.297], [2.925, 1.06, 10.707], [9.753, 10.49, 5.766], [1.272, 7.04, 7.993], [3.273, 7.698, 12.201], [5.799, 8.831, 5.839], [3.757, 10.209, 11.058], [2.869, 7.014, 5.811], [2.316, 1.732, 12.05], [7.788, 0.97, 8.889], [6.238, 1.427, 8.678], [0.658, 9.84, 6.262], [8.234, 4.488, 10.007], [2.009, 0.063, 5.707], [10.221, 6.316, 9.971], [0.725, 9.852, 7.871], [10.067, 0.804, 12.173], [8.35, 9.134, 12.055], [3.978, 0.544, 7.495], [3.627, 3.347, 6.12], [9.255, 5.335, 10.894], [1.622, 0.762, 9.782], [5.976, 8.555, 7.432], [4.214, 4.76, 5.521], [7.401, 4.099, 7.631], [1.635, 9.801, 12.411], [8.497, 6.386, 11.86], [3.973, 1.963, 9.838], [9.963, 3.752, 13.048], [1.086, 5.878, 9.173], [7.601, 2.946, 14.602], [4.131, 3.898, 12.443], [0.936, 9.842, 9.447], [10.134, 5.139, 13.864], [4.566, 9.791, 5.356], [4.319, 6.324, 6.016], [0.622, 2.709, 13.442], [2.435, 5.826, 10.009], [6.9, 4.378, 21.196], [9.488, 2.625, 22.294], [4.238, 9.627, 22.287], [2.64, 7.888, 17.31], [9.49, 9.625, 22.292], [8.341, 0.878, 22.72], [5.491, 6.126, 20.711], [2.77, 6.127, 20.907], [1.654, 4.378, 21.198], [5.075, 5.976, 18.555], [3.412, 8.106, 15.359], [9.86, 5.272, 15.804], [9.487, 6.124, 22.294], [5.532, 4.381, 22.671], [8.941, 5.638, 17.755], [6.557, 4.465, 19.063], [0.281, 7.88, 22.66], [6.636, 7.784, 19.058], [6.71, 9.411, 17.027], [1.654, 7.878, 21.19], [8.591, 7.004, 15.537], [8.34, 4.378, 22.722], [4.226, 1.061, 18.931], [0.281, 4.373, 22.668], [1.088, 9.206, 16.774], [7.82, 1.413, 15.091], [0.169, 6.216, 18.652], [2.469, 4.224, 17.01], [6.614, 2.511, 17.112], [6.903, 7.873, 21.192], [0.974, 6.414, 16.773], [2.767, 2.63, 20.91], [6.71, 0.74, 19.0], [1.455, 4.674, 18.87], [6.122, 6.413, 16.82], [0.243, 2.62, 20.712], [5.488, 2.69, 18.681], [8.022, 6.124, 20.9], [2.629, 2.084, 17.037], [5.488, 2.636, 20.711], [6.904, 0.878, 21.192], [2.767, 9.628, 20.899], [0.134, 9.694, 18.455], [5.53, 0.879, 22.659], [7.608, 0.773, 16.981], [5.328, 9.571, 18.631], [8.341, 7.871, 22.72], [8.253, 4.023, 15.641], [8.016, 2.63, 20.906], [3.091, 7.882, 22.717], [9.4, 8.083, 18.465], [4.238, 2.629, 22.297], [1.435, 7.867, 19.05], [1.652, 0.878, 21.193], [6.032, 3.291, 14.266], [3.09, 0.876, 22.718], [0.667, 3.812, 16.222], [0.24, 9.629, 20.707], [5.531, 7.878, 22.663], [8.42, 7.647, 13.494], [5.159, 7.154, 15.133], [3.09, 4.381, 22.728], [4.239, 6.128, 22.296], [7.845, 7.503, 17.35], [5.49, 9.624, 20.704], [10.198, 8.19, 13.853], [8.456, 3.163, 13.209], [4.113, 4.085, 18.377], [0.246, 6.123, 20.713], [1.626, 0.567, 18.963], [0.281, 0.873, 22.666], [8.014, 9.625, 20.91], [6.543, 8.104, 14.227], [1.467, 8.977, 14.523], [2.442, 3.32, 13.216], [5.148, 3.036, 11.074], [4.248, 5.934, 11.232], [7.619, 4.208, 17.426], [0.991, 1.976, 15.744], [3.486, 3.974, 15.048], [3.04, 7.484, 9.024], [7.995, 0.655, 10.449], [4.164, 7.85, 18.71], [9.401, 0.503, 17.658], [3.556, 6.052, 17.05], [8.999, 7.875, 10.53]]}, "structure_after_r2SCAN": {"cell_angstrom": [10.5, 10.5, 28.0], "elements": "Si O Si O O Si Si O Si O O O O Si O Si O O O O Si O Si O O Si Si Si O O O O Si O O Si O O O Si O O O Si O Si O O O O O O O Si Si O O O O O O O Si Si Si O Si O O Si O O Hf Hf Hf Hf Hf O O O Hf Hf O Hf Hf O O O O O O Hf O O O O O O Hf Hf O Hf O O O O O O Hf O O O Hf O Hf O Hf Hf O O O O O Hf O Hf O O O O O Hf Hf O Hf Hf O O O O O O O O O Y Li Li Y Li Li O Li O O O O Li", "tags": "11110010100100000000010111100001010100101010001010110011000111111111001122212222211122112112121211111212111212122212112122121212122112212111212211111111111111", "positions_angstrom": [[6.956, 4.758, 9.096], [3.834, 9.838, 17.388], [1.101, 1.047, 12.925], [1.379, 0.578, 14.448], [0.617, 8.298, 5.764], [5.634, 7.336, 8.445], [4.869, 4.116, 13.95], [6.863, 6.361, 8.894], [9.159, 10.342, 11.344], [8.092, 10.269, 7.84], [0.619, 5.64, 5.9], [4.799, 7.625, 9.772], [3.835, 1.949, 5.274], [0.667, 4.243, 6.73], [4.625, 6.351, 7.619], [8.202, 0.136, 6.246], [4.425, 3.103, 7.515], [7.179, 9.641, 5.434], [0.771, 4.534, 8.328], [8.822, 2.155, 8.474], [4.677, 1.736, 8.354], [5.637, 4.394, 9.93], [8.435, 2.931, 7.108], [1.996, 8.686, 9.998], [5.236, 5.715, 13.766], [2.789, 8.995, 11.457], [3.209, 0.768, 17.969], [1.352, 7.004, 6.36], [7.817, 1.752, 6.123], [5.42, 7.312, 5.272], [9.778, 3.491, 6.408], [10.053, 9.58, 10.157], [3.579, 0.453, 5.917], [10.31, 4.188, 11.462], [2.006, 3.444, 6.297], [2.979, 1.044, 10.695], [9.753, 10.49, 5.766], [1.272, 7.04, 7.993], [3.32, 7.699, 12.194], [5.799, 8.831, 5.839], [3.826, 10.19, 10.999], [2.869, 7.014, 5.811], [2.419, 1.716, 12.046], [7.788, 0.97, 8.889], [6.238, 1.427, 8.678], [0.658, 9.84, 6.262], [8.259, 4.5, 10.008], [2.009, 0.063, 5.707], [10.248, 6.316, 9.967], [0.725, 9.852, 7.871], [10.148, 0.809, 12.154], [8.467, 9.118, 12.094], [3.978, 0.544, 7.495], [3.627, 3.347, 6.12], [9.309, 5.31, 10.892], [1.673, 0.759, 9.768], [5.976, 8.555, 7.432], [4.214, 4.76, 5.521], [7.401, 4.099, 7.631], [1.716, 9.819, 12.362], [8.6, 6.353, 11.897], [4.001, 1.976, 9.834], [10.104, 3.742, 13.012], [1.105, 5.875, 9.169], [7.797, 2.915, 14.598], [4.275, 3.857, 12.443], [0.976, 9.842, 9.441], [10.328, 5.121, 13.831], [4.566, 9.791, 5.356], [4.319, 6.324, 6.016], [0.741, 2.684, 13.416], [2.46, 5.823, 9.996], [7.211, 4.312, 21.174], [9.798, 2.559, 22.272], [4.548, 9.561, 22.265], [2.928, 7.825, 17.278], [9.8, 9.559, 22.27], [8.651, 0.812, 22.698], [5.802, 6.06, 20.689], [3.08, 6.061, 20.885], [1.964, 4.312, 21.176], [5.385, 5.909, 18.539], [3.661, 8.074, 15.328], [10.132, 5.203, 15.794], [9.797, 6.058, 22.272], [5.842, 4.315, 22.648], [9.24, 5.579, 17.734], [6.854, 4.404, 19.046], [0.592, 7.814, 22.638], [6.934, 7.728, 19.04], [7.003, 9.35, 17.009], [1.964, 7.812, 21.168], [8.921, 6.994, 15.542], [8.65, 4.312, 22.7], [4.522, 1.007, 18.907], [0.591, 4.307, 22.646], [1.363, 9.129, 16.745], [8.033, 1.374, 15.055], [0.463, 6.162, 18.641], [2.736, 4.18, 17.0], [6.937, 2.467, 17.113], [7.213, 7.807, 21.17], [1.285, 6.323, 16.758], [3.077, 2.564, 20.888], [7.011, 0.678, 18.966], [1.764, 4.621, 18.849], [6.451, 6.329, 16.82], [0.553, 2.554, 20.69], [5.784, 2.636, 18.663], [8.332, 6.058, 20.878], [2.9, 2.027, 17.023], [5.798, 2.57, 20.689], [7.214, 0.812, 21.17], [3.077, 9.562, 20.877], [0.426, 9.624, 18.433], [5.84, 0.813, 22.637], [7.889, 0.712, 16.951], [5.622, 9.516, 18.613], [8.651, 7.805, 22.698], [8.5, 3.984, 15.614], [8.327, 2.564, 20.884], [3.401, 7.816, 22.695], [9.706, 8.009, 18.463], [4.548, 2.563, 22.275], [1.738, 7.804, 19.023], [1.962, 0.812, 21.171], [6.221, 3.27, 14.284], [3.401, 0.81, 22.696], [0.93, 3.745, 16.2], [0.55, 9.563, 20.684], [5.842, 7.812, 22.641], [8.645, 7.609, 13.532], [5.377, 7.06, 15.184], [3.4, 4.315, 22.705], [4.549, 6.062, 22.274], [8.144, 7.463, 17.346], [5.8, 9.558, 20.682], [10.438, 8.164, 13.779], [8.592, 3.171, 13.177], [4.414, 4.032, 18.328], [0.557, 6.057, 20.691], [1.922, 0.494, 18.937], [0.591, 0.807, 22.644], [8.324, 9.559, 20.888], [6.771, 8.014, 14.304], [1.706, 8.95, 14.492], [2.607, 3.239, 13.31], [5.225, 3.01, 11.058], [4.268, 5.907, 11.246], [7.901, 4.167, 17.421], [1.224, 1.897, 15.802], [3.673, 3.91, 15.019], [3.064, 7.45, 9.016], [8.031, 0.63, 10.445], [4.468, 7.78, 18.661], [9.692, 0.402, 17.585], [3.894, 6.004, 16.962], [9.148, 7.875, 10.627]]}, "run_times": ["melt and quench of 2 cells with the learned potential PET-MAD, 64 runs (158 atoms): 1,985 to 5,179 s each on 4 vCPUs (AMD EPYC, Intel Xeon).", "r²SCAN relaxation, 127 runs (158 atoms): 90 to 595 s each on 16 vCPUs (AMD EPYC, Intel Xeon).", "HSE06 single point, 4 runs (158 atoms): 403 to 1,016 s each on 16 vCPUs (AMD EPYC, Intel Xeon)."]}